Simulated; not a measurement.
{"formula": "ScAuGa2", "space_group": "P4/mmm", "property": "relaxed structure and formation energy", "method": {"name": "r²SCAN", "program": "our DFT code", "known_error": "On alloys and other crystals with few anions or none in our tests, it missed measured formation enthalpies by 0.05 eV per atom and volumes by 1.5% on average. Its competing phases and elements may have used any of our builds. Put on one zero, their energies agreed within 0.13 meV per atom in nine of ten, but about one magnetic run in fifty ended in another state."}, "notes": ["A learned potential took the relaxation's first steps, and DFT finished it. No distortion of lower symmetry was looked for, except any that an order of spins or orbitals brings, so the crystal may be unstable against one.", "The values with spin–orbit coupling rest on a further run, with no atom moved. All the others leave it out. In our tests on six compounds, our DFT code and VASP differed by 0.01 eV per atom on average in the coupling's effect on the formation energy.", "The hull is built from a list of measured and predicted phases of these elements, in the same method. Most of those were relaxed by a learned potential and then loosely by DFT, which in a few left the potential's cell as it was.", "In our tests the cohesive energies of 22 transition metals missed by 0.4 eV per atom on average, and a compound carries its elements' errors in proportion.", "The states at the Fermi level are averaged over about 0.1 eV.", "The formation energy is relative to hcp Sc (ferromagnetic in r²SCAN, unlike the real metal; the moments lower that metal by about 40 meV per Sc atom), fcc Au and α-Ga."], "values": {"formation_energy_eV_per_atom": -0.572, "energy_above_hull_meV_per_atom": 52, "cohesive_energy_eV_per_atom": 3.85, "band_gap_eV": 0.0, "states_at_fermi_level_per_eV_per_atom": 0.37, "unenhanced_sommerfeld_coefficient_mJ_per_K2_per_mol_of_atoms": 0.87, "density_g_per_cm3": 9.14, "volume_Å3_per_atom": 17.32, "magnetic_order": "none", "formation_energy_with_spin_orbit_eV_per_atom": -0.583, "band_gap_with_spin_orbit_eV": 0.0, "states_at_fermi_level_with_spin_orbit_per_eV_per_atom": 0.37, "dimensions_of_bonding": 3, "is_polar": false, "nearest_neighbours_Å": {"Au–Ga": 2.9, "Sc–Ga": 2.9}, "neighbours": {"Sc": "8 Ga at 2.90 Å and 4 Au at 2.91 Å [cuboctahedron]", "Au": "8 Ga at 2.90 Å and 4 Sc at 2.91 Å [cuboctahedron]", "Ga": "4 Sc at 2.90 Å, 4 Au at 2.90 Å and 4 Ga at 2.91 Å [cuboctahedron]"}, "lowest_mixture_of_other_formulas": [{"formula": "Sc2AuGa3", "space_group": "P3m1", "share_of_atoms": 0.5, "formation_energy_eV_per_atom": -0.734, "structure_is_by_analogy": true}, {"formula": "AuGa2", "space_group": "Fm-3m", "share_of_atoms": 0.25, "formation_energy_eV_per_atom": -0.225, "structure_is_from": "the Materials Project"}, {"formula": "ScAuGa", "space_group": "Imm2", "share_of_atoms": 0.25, "formation_energy_eV_per_atom": -0.805, "structure_is_by_analogy": true}], "energy_above_that_mixture_meV_per_atom": 52}, "structure": {"cell": {"a": 4.119, "c": 4.085}, "sites": [["Sc", "1a", 0, 0, 0], ["Au", "1c", 0.5, 0.5, 0], ["Ga", "2e", 0, 0.5, 0.5]], "relaxed_in": "r²SCAN", "before_relaxation": {"source": "a calculated one from the Alexandria database", "space_group": "P4/mmm", "cell": {"a": 4.163, "c": 4.102}, "sites": [["Sc", "1a", 0, 0, 0], ["Au", "1c", 0.5, 0.5, 0], ["Ga", "2e", 0, 0.5, 0.5]]}}, "notes_on_the_results": {"notes": ["Another structure of this formula, one from Alexandria in space group Cmcm, lies 48 meV per atom below the crystal. That structure has a formation energy of −0.620 eV per atom and 17.6 Å³ per atom, and is listed with 8 atoms in its primitive cell. On its own mesh of k-points, that structure's gap is zero in r²SCAN.", "No lower state came from starting with parallel or opposed spins."]}, "run_times": {"relaxation_and_ground_state": ["The learned potential PET-MAD, first guess at the structure, which DFT may not use (4 atoms): 18 s on 4 vCPUs (AMD EPYC).", "Our DFT code, r²SCAN single point, 9 runs: from 6 s (4 atoms, 432 k-points, spin-polarised, light settings) to 11 s (8 atoms, 216 k-points, spin-polarised, light settings) on 4 vCPUs (AMD EPYC), summing to 72 s.", "Our DFT code, r²SCAN relaxation (4 atoms, 588 k-points, 5 steps): 13 s on 4 vCPUs (AMD EPYC).", "Our DFT code, r²SCAN relaxation (4 atoms, 3,042 k-points, 5 steps): 9 s on 16 vCPUs (AMD EPYC).", "Our DFT code, r²SCAN single point with band energies (4 atoms, 600 k-points, bands at 283 k-points): 9 s on 4 vCPUs (AMD EPYC).", "Our DFT code, r²SCAN single point with density of states (4 atoms, 2,000 k-points): 18 s on 4 vCPUs (AMD EPYC).", "Our DFT code, r²SCAN+SOC single point with density of states (4 atoms, 2,000 k-points): 11 s on 16 vCPUs (AMD EPYC).", "Together these used 14 vCPU-minutes."]}}